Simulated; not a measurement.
{"material": "amorphous Nb₆₇Ti₃₃ oxide", "family": "optical oxide films and glasses", "design": {"base": "Nb", "second": "Ti", "second_percent": 33, "third": null, "third_percent": 0, "fourth": null, "fourth_percent": 0}, "nominal_atomic_percent": {"Nb": 20.09, "O": 70.01, "Ti": 9.9}, "method": "One cell of this glass, which learned potentials quenched from the melt and DFT then relaxed. One cell's values scatter about the glass's. Springs kept the hot anions from pairing. So fast a quench leaves more disorder than a real glass has, and the composition may really crystallise or unmix. VASP then calculated the cells in r²SCAN+rVV10 at one k-point, without spin. A cell counts as relaxed if no force is over 0.15 eV/Å. A learned potential proposes how the ions follow a strain or a field, and directions in which it slides are pinned. That can leave one cell's modulus a fifth too high. The moduli are Voigt's averages, an upper bound. Neighbours are counted within 1.32 times the cation's usual distance to its three nearest anions, and their means are over the cations. The mean bond length averages each kind of bond's median. The formation energy is from the elements' crystals and molecules, whose runs had their own cutoff and k-meshes, with no correction. The electrons' responses are plain r²SCAN's. The spectrum is of independent electrons on a finer mesh, with the empty bands raised by HSE06's shift. Tauc's line is fitted where α is 30,000 to 200,000 per cm, and no gap is given where it ends well below the cells' lowest transitions. The index is at 633 nm, from ε∞ in a finite field, with that spectrum's dispersion.", "check_against_measurements": {"summary": "Against measurements on dense films and bulk glasses of oxides and oxynitrides, this method's mean error, and its root-mean-square error in a change, were: density 1% low and 5% (45 cases); Young's modulus 18% low and 21% (29 cases); index 1% high and 3% (34 cases); dielectric constant κ 3% low and 37% (76 cases); Tauc gap 13% low and 23% (31 cases, and 1 with no value). Over amorphous materials of all sorts, they were 1% high and 2% for 50 bond lengths, and 1% high and 13% for 53 coordination numbers. No formation energy or thermal conductivity was compared.", "properties": {"density": {"bar": "met", "least_change_taken_as_resolved": "12%"}, "Young's modulus": {"bar": "missed, with an error in a change of 21% (23% among films), against a bar of 11% and 64% for predicting no change", "least_change_taken_as_resolved": "26%"}, "refractive index": {"bar": "missed, with an error in a change of 4.1% among films, against a bar of 3.5% and 19% for predicting no change", "least_change_taken_as_resolved": "7%"}, "dielectric constant κ": {"bar": "missed, with an error in a change of 37% (45% among films), against a bar of 15% and 90% for predicting no change", "least_change_taken_as_resolved": "57%"}, "Tauc gap": {"bar": "missed, with an error in a change of 23%, against a bar of 9% and 39% for predicting no change", "least_change_taken_as_resolved": "26%"}, "mean bond length": {"bar": "missed, with an error in a change of 2.7% among films, against a bar of 2% and 22% for predicting no change", "least_change_taken_as_resolved": "4%"}, "mean coordination number": {"bar": "missed, with an error in a change of 13% (15% among films), against a bar of 10% and 69% for predicting no change", "least_change_taken_as_resolved": "17%"}}}, "atoms_in_the_cell": {"Nb": 20, "O": 70, "Ti": 10}, "density_g_per_cm3": 3.987, "youngs_modulus_gpa": 64.561, "mean_coordination": 5.4, "mean_bond_length_angstrom": 1.927, "formation_energy_ev_per_atom": -2.963, "static_dielectric_constant": 22.862, "refractive_index": 2.18, "tauc_gap_ev": 4.108, "bulk_modulus_gpa": 53.296, "shear_modulus_gpa": 24.867, "electronic_dielectric_constant": 4.495, "hse06_gap_between_levels_at_gamma_ev": 4.112, "failures": [], "structure_from_the_learned_potential": {"cubic_cell_side_angstrom": 11.286, "positions_angstrom": {"Nb": [[3.373, 10.051, 0.225], [1.407, 8.544, 7.265], [4.96, 3.61, 6.568], [0.054, 2.201, 0.385], [3.685, 5.402, 2.453], [7.372, 10.517, 10.475], [10.374, 4.077, 3.21], [3.59, 3.504, 11.192], [8.353, 8.015, 3.937], [6.105, 10.308, 2.07], [3.268, 8.906, 3.726], [2.261, 6.7, 10.523], [2.069, 3.677, 8.041], [4.911, 8.948, 8.406], [10.23, 6.974, 0.926], [7.01, 4.487, 3.55], [5.578, 5.953, 9.132], [11.13, 10.126, 10.278], [4.47, 1.764, 3.896], [10.587, 2.328, 8.655]], "O": [[1.497, 2.238, 6.097], [7.408, 5.343, 8.338], [0.344, 7.091, 6.742], [1.57, 7.355, 8.98], [6.933, 9.11, 3.339], [3.288, 8.452, 7.396], [8.778, 3.663, 4.022], [1.58, 10.516, 10.959], [6.598, 6.132, 10.75], [5.729, 0.563, 2.925], [1.631, 9.761, 2.921], [0.504, 9.584, 8.68], [6.898, 0.817, 9.646], [7.394, 3.301, 10.524], [3.687, 2.744, 7.73], [6.72, 4.208, 5.688], [7.564, 4.605, 1.747], [10.156, 8.73, 3.901], [1.86, 8.509, 5.091], [8.2, 8.151, 5.779], [7.734, 10.532, 1.089], [9.03, 2.78, 7.659], [11.286, 4.078, 7.901], [10.201, 3.156, 1.538], [6.36, 2.907, 7.829], [5.008, 4.247, 9.876], [3.862, 9.939, 9.672], [2.465, 4.703, 9.599], [6.46, 9.162, 9.654], [5.393, 10.577, 0.278], [0.57, 0.159, 4.463], [9.137, 10.249, 9.993], [4.7, 5.199, 7.383], [1.283, 2.227, 8.903], [10.846, 8.673, 0.163], [4.184, 3.487, 1.644], [9.372, 5.847, 11.028], [4.493, 9.16, 5.071], [10.821, 0.795, 7.498], [0.026, 4.846, 4.848], [2.243, 4.718, 3.294], [0.182, 9.812, 6.268], [9.227, 5.466, 6.619], [3.907, 3.504, 4.973], [7.88, 6.225, 3.972], [10.829, 0.845, 10.308], [2.817, 8.245, 0.258], [6.142, 7.461, 7.837], [4.341, 9.392, 2.113], [10.297, 3.189, 10.297], [10.637, 5.788, 2.405], [2.627, 2.094, 3.451], [6.011, 2.907, 3.527], [2.495, 10.959, 6.776], [4.942, 1.281, 5.665], [0.335, 2.781, 3.721], [4.251, 7.15, 9.55], [3.506, 5.56, 0.525], [0.372, 0.837, 1.657], [1.764, 2.96, 0.303], [0.814, 6.318, 0.247], [8.844, 7.68, 1.876], [5.332, 10.347, 7.281], [4.484, 1.987, 10.587], [3.035, 0.29, 1.46], [3.457, 11.183, 4.134], [1.893, 4.739, 6.427], [9.071, 7.766, 8.491], [5.346, 5.473, 3.304], [3.265, 7.176, 3.016]], "Ti": [[0.372, 9.546, 4.445], [4.106, 10.843, 5.953], [1.706, 3.544, 4.752], [1.815, 0.47, 2.77], [6.08, 2.469, 9.633], [8.106, 7.098, 7.386], [0.858, 0.492, 6.304], [7.807, 4.907, 11.267], [11.135, 5.383, 6.546], [7.947, 4.113, 7.118]]}}, "structure_relaxed_by_dft": {"cubic_cell_side_angstrom": 11.291, "positions_angstrom": {"Nb": [[3.372, 10.068, 0.244], [1.409, 8.532, 7.281], [4.954, 3.626, 6.576], [0.042, 2.2, 0.392], [3.691, 5.431, 2.464], [7.377, 10.53, 10.469], [10.371, 4.058, 3.203], [3.58, 3.508, 11.223], [8.362, 8.008, 3.92], [6.114, 10.301, 2.065], [3.273, 8.935, 3.736], [2.278, 6.705, 10.529], [2.076, 3.703, 8.046], [4.897, 8.95, 8.427], [10.249, 6.962, 0.928], [7.021, 4.477, 3.573], [5.603, 5.951, 9.147], [11.139, 10.13, 10.282], [4.473, 1.754, 3.881], [10.609, 2.323, 8.668]], "O": [[1.488, 2.254, 6.096], [7.408, 5.353, 8.329], [0.345, 7.097, 6.712], [1.581, 7.371, 8.969], [6.928, 9.079, 3.321], [3.294, 8.466, 7.368], [8.779, 3.637, 4.046], [1.582, 10.53, 10.963], [6.608, 6.115, 10.776], [5.716, 0.549, 2.923], [1.63, 9.782, 2.914], [0.505, 9.596, 8.673], [6.885, 0.835, 9.658], [7.384, 3.324, 10.51], [3.691, 2.751, 7.745], [6.712, 4.235, 5.695], [7.561, 4.571, 1.758], [10.169, 8.728, 3.898], [1.87, 8.53, 5.094], [8.2, 8.14, 5.758], [7.741, 10.527, 1.078], [9.041, 2.792, 7.685], [0.007, 4.083, 7.905], [10.163, 3.142, 1.534], [6.363, 2.921, 7.821], [4.99, 4.252, 9.889], [3.866, 9.933, 9.684], [2.461, 4.721, 9.61], [6.474, 9.167, 9.645], [5.395, 10.578, 0.273], [0.57, 0.167, 4.472], [9.144, 10.276, 9.988], [4.689, 5.211, 7.404], [1.292, 2.238, 8.9], [10.849, 8.673, 0.144], [4.171, 3.494, 1.676], [9.394, 5.838, 11.028], [4.529, 9.182, 5.057], [10.837, 0.795, 7.504], [0.007, 4.8, 4.861], [2.251, 4.746, 3.319], [0.187, 9.819, 6.277], [9.233, 5.465, 6.624], [3.89, 3.497, 4.995], [7.914, 6.204, 3.953], [10.838, 0.854, 10.303], [2.823, 8.252, 0.255], [6.144, 7.455, 7.855], [4.338, 9.409, 2.102], [10.287, 3.186, 10.308], [10.647, 5.772, 2.41], [2.634, 2.092, 3.463], [6.002, 2.895, 3.551], [2.508, 10.996, 6.794], [4.934, 1.278, 5.657], [0.364, 2.78, 3.659], [4.26, 7.148, 9.561], [3.507, 5.563, 0.531], [0.344, 0.816, 1.648], [1.75, 2.964, 0.321], [0.825, 6.321, 0.24], [8.857, 7.673, 1.871], [5.325, 10.361, 7.308], [4.483, 1.996, 10.61], [3.03, 0.305, 1.474], [3.436, 11.169, 4.144], [1.904, 4.76, 6.431], [9.075, 7.767, 8.485], [5.361, 5.471, 3.302], [3.285, 7.202, 3.007]], "Ti": [[0.376, 9.556, 4.45], [4.12, 10.856, 5.969], [1.72, 3.544, 4.746], [1.783, 0.484, 2.772], [6.062, 2.483, 9.628], [8.103, 7.098, 7.373], [0.868, 0.489, 6.315], [7.832, 4.897, 0.004], [11.142, 5.378, 6.545], [7.962, 4.113, 7.115]]}}, "run_times": ["melt and quench on the learned potential PET-MAD-S 1.6 (with VASP's single points, to correct its pressure), 6 runs (97 to 100 atoms): 3,934 to 12,431 s each on 4 vCPUs (AMD EPYC, Intel Xeon).", "r²SCAN+rVV10 relaxation in VASP, 6 runs (97 to 100 atoms): 605 to 1,493 s each on 16 vCPUs (AMD EPYC, Intel Xeon).", "r²SCAN response to a field in VASP, 4 runs (100 atoms): 1,758 to 3,675 s each on 16 vCPUs (AMD EPYC, Intel Xeon).", "r²SCAN+rVV10 force constants in VASP, 4 runs (100 atoms): 603 to 1,205 s each on 16 vCPUs (AMD EPYC, Intel Xeon).", "r²SCAN+rVV10 elastic constants in VASP, 6 runs (97 to 100 atoms): 1,129 to 1,944 s each on 16 vCPUs (AMD EPYC, Intel Xeon).", "HSE06 levels in VASP, 4 runs (100 atoms): 178 to 410 s each on 16 vCPUs (AMD EPYC, Intel Xeon).", "r²SCAN optical spectrum in VASP, 4 runs (100 atoms): 834 to 1,449 s each on 16 vCPUs (AMD EPYC, Intel Xeon).", "r²SCAN response to a field in VASP (again, by damped steps, as the Born charges had missed their sum rule) (100 atoms): 5,952 s on 16 vCPUs (AMD EPYC)."]}